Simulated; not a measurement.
{"formula": "ErAu", "space_group": "Pm-3m", "property": "Bader charges", "method": {"name": "r²SCAN, with Bader's analysis of the density", "program": "our DFT code", "known_error": "In our tests on ten compounds of lanthanides with 4f in the core, our DFT code's charge on the lanthanide was 0.03 to 0.08 e higher than VASP's, and no other element's differed by more."}, "notes": ["A Bader charge is not an oxidation state: in a salt it's usually smaller, and in an alloy it also counts how the atoms share the space.", "Our own script averages the atoms' charges, and gives any maximum of the density on a bond between two like atoms of a non-metal or metalloid to those atoms.", "Electrons between the atoms, as in an electride, count as an atom's unless the density has a maximum there.", "The values leave out spin–orbit coupling.", "The remaining notes are on the crystal's structure and ground state.", "A real form can lie above another if it is made at high pressure or temperature. DFT can also misrank two forms, as r²SCAN puts rutile above anatase, and hcp Co above bcc.", "Er is calculated as trivalent, with its 4f electrons held in the core, so their moment and levels are left out. Its PAW file is pslibrary's, regenerated with an added f projector that was set by agreement with VASP.", "The ground state's values with spin–orbit coupling are our DFT code's without it, plus the changes that VASP finds in r²SCAN, since our DFT code can't add it with our PAW files that hold 4f electrons in the core."], "values": {"mean_charges_e": {"Er": 1.65, "Au": -1.65}, "mean_basin_volumes_Å3": {"Er": 15.8, "Au": 28.4}}, "structure": {"cell": {"a": 3.537}, "sites": [["Er", "1a", 0, 0, 0], ["Au", "1b", 0.5, 0.5, 0.5]], "relaxed_in": "r²SCAN", "starting_structure": "a measured one from the Crystallography Open Database"}, "ground_state": {"method": "r²SCAN", "program": "our DFT code", "energy_above_hull_meV_per_atom": 32, "magnetic_order_without_4f_moments": "none"}, "notes_on_the_results": {"notes": ["The remaining notes are on the crystal's structure and ground state.", "The crystal lies 32 meV per atom above another structure of this formula, one from the Materials Project in space group Cmcm."]}, "run_times": {"this_property": ["Our DFT code, r²SCAN single point with Bader charges (2 atoms, 4,394 k-points): 6 s on 4 vCPUs (AMD EPYC)."]}}